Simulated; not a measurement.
{"material": "amorphous Ge₁₉Te₈₁", "family": "selector and phase-change alloys", "design": {"base": "Te", "second": "Ge", "second_percent": 19, "third": null, "third_percent": 0, "fourth": null, "fourth_percent": 0}, "nominal_atomic_percent": {"Ge": 19.0, "Te": 81.0}, "method": "One cell of this glass, which learned potentials quenched from the melt and DFT then relaxed. One cell's values scatter about the glass's. The melts were cooled under a load, which was chosen to bring six trial glasses near their measured densities. So fast a quench leaves more disorder than a real glass has, and the composition may really crystallise or unmix. VASP then calculated the cells in r²SCAN+rVV10 at one k-point, without spin. A learned potential proposes how the ions follow a strain or a field, and directions in which it slides are pinned. That can leave one cell's modulus a fifth too high. The moduli are Voigt's averages, an upper bound. Neighbours are counted within 0.4 Å of the sum of their covalent radii but not across four-membered rings, and their means are over the atoms. The mean bond length averages each kind of bond's median. The formation energy is from the elements' crystals and molecules, with no correction. The electrons' responses are plain r²SCAN's. The spectrum is of independent electrons on a finer mesh, with the empty bands raised by HSE06's shift. Tauc's line is fitted where α is 100,000 to 400,000 per cm. The index is at 1550 nm, from that spectrum alone. The index leaves out the defects' absorption, below the Tauc gap or under 0.25 eV in r²SCAN. A nearly gapless cell's index can be a fifth from the others'.", "check_against_measurements": {"summary": "Against measurements on chalcogenide films and glasses, this method's mean error, and its root-mean-square error in a change, were: density 3% low and 4% (32 cases, and 1 with no value); Young's modulus 14% low and 20% (32 cases); index 7% high and 11% (18 cases); dielectric constant κ 4% high and 24% (8 cases, and 2 with no value); Tauc gap 22% low and 29% (27 cases). Over amorphous materials of all sorts, they were 1% high and 2% for 50 bond lengths, and 1% high and 13% for 53 coordination numbers. Between like materials the Tauc gap did no better than predicting no change. There were too few cases to judge dielectric constant κ. No formation energy or thermal conductivity was compared.", "properties": {"density": {"bar": "met", "least_change_taken_as_resolved": "10%"}, "Young's modulus": {"bar": "missed, with an error in a change of 20%, against a bar of 13% and 44% for predicting no change", "least_change_taken_as_resolved": "22%"}, "refractive index": {"bar": "missed, with an error in a change of 11%, against a bar of 3.5% and 22% for predicting no change", "least_change_taken_as_resolved": "13%"}, "mean bond length": {"bar": "missed, with an error in a change of 2.7% among films, against a bar of 2% and 22% for predicting no change", "least_change_taken_as_resolved": "4%"}, "mean coordination number": {"bar": "missed, with an error in a change of 13% (15% among films), against a bar of 10% and 69% for predicting no change", "least_change_taken_as_resolved": "17%"}}, "failed": {"Tauc gap, between like materials": "an error in a change of 29%, against a bar of 9% and 24% for predicting no change"}}, "atoms_in_the_cell": {"Ge": 19, "Te": 81}, "density_g_per_cm3": 5.54, "youngs_modulus_gpa": 19.61, "mean_coordination": 2.54, "mean_bond_length_angstrom": 2.728, "formation_energy_ev_per_atom": 0.094, "refractive_index": 4.635, "tauc_gap_ev": 0.496, "bulk_modulus_gpa": 16.406, "shear_modulus_gpa": 7.538, "hse06_gap_between_levels_at_gamma_ev": 0.496, "failures": ["It gave no response to a field. Its gap in r²SCAN is under 0.25 eV, which is too narrow for a finite field."], "structure_from_the_learned_potential": {"cubic_cell_side_angstrom": 15.131, "positions_angstrom": {"Ge": [[12.392, 0.257, 0.498], [6.874, 5.379, 2.666], [5.824, 5.578, 11.568], [1.128, 2.685, 1.602], [1.543, 10.058, 6.73], [3.099, 11.99, 9.779], [7.854, 3.87, 14.404], [7.459, 7.167, 8.892], [4.316, 13.156, 1.163], [1.873, 3.182, 13.168], [9.367, 4.256, 10.773], [13.86, 6.207, 2.033], [5.567, 0.501, 9.082], [0.802, 10.955, 0.747], [10.318, 7.493, 1.565], [0.188, 6.435, 5.482], [1.836, 0.168, 9.386], [4.62, 3.43, 1.02], [1.122, 12.807, 4.037]], "Te": [[11.074, 11.082, 4.596], [10.918, 6.655, 14.272], [9.598, 4.18, 8.053], [4.306, 8.133, 12.237], [7.326, 12.927, 11.693], [6.614, 0.292, 3.918], [7.953, 0.954, 10.066], [5.828, 7.938, 3.011], [10.704, 0.209, 12.383], [0.667, 12.537, 6.605], [14.024, 10.36, 14.184], [1.094, 6.734, 3.017], [4.48, 2.275, 7.452], [11.927, 12.51, 6.801], [14.877, 10.831, 3.111], [3.978, 6.812, 5.363], [14.817, 1.977, 12.252], [10.207, 2.544, 4.45], [3.85, 0.314, 11.052], [3.11, 1.562, 14.872], [6.102, 14.228, 13.865], [14.425, 8.773, 6.286], [2.79, 0.082, 6.933], [9.649, 7.401, 7.471], [13.561, 6.151, 9.593], [11.676, 14.414, 9.731], [0.261, 2.227, 9.438], [9.061, 10.094, 8.208], [7.308, 13.037, 0.904], [3.477, 9.612, 5.014], [7.696, 2.146, 5.814], [3.792, 0.659, 3.608], [6.586, 4.705, 5.435], [3.439, 3.528, 3.335], [6.91, 11.552, 4.851], [8.009, 8.992, 4.338], [12.582, 10.395, 8.667], [2.057, 5.645, 7.086], [8.917, 9.712, 1.291], [2.638, 9.156, 0.51], [4.489, 5.767, 14.913], [2.905, 11.297, 12.441], [12.068, 4.442, 11.224], [11.922, 2.657, 8.587], [8.457, 6.802, 11.298], [13.739, 2.404, 0.071], [11.386, 11.817, 10.764], [9.15, 12.957, 3.921], [8.778, 14.032, 8.24], [9.838, 0.806, 0.123], [1.428, 4.959, 15.082], [12.461, 13.784, 2.505], [13.76, 6.083, 14.553], [3.716, 12.627, 3.879], [5.742, 5.216, 8.87], [13.112, 5.081, 5.637], [2.007, 6.729, 11.627], [14.934, 1.016, 6.184], [12.618, 13.607, 13.609], [9.774, 10.047, 13.671], [1.469, 13.471, 0.599], [3.14, 4.217, 11.113], [7.338, 10.289, 12.363], [9.392, 5.907, 3.39], [7.014, 2.396, 1.261], [6.007, 13.476, 7.683], [6.379, 9.511, 8.569], [7.289, 6.367, 14.893], [11.116, 12.16, 0.518], [13.343, 3.846, 3.13], [5.014, 10.682, 0.546], [6.566, 2.989, 12.337], [0.54, 13.107, 9.934], [12.921, 8.377, 11.07], [11.836, 0.976, 6.083], [0.388, 9.744, 11.848], [2.406, 9.463, 9.089], [0.383, 0.217, 3.557], [12.483, 8.254, 2.768], [1.211, 13.591, 12.808], [10.433, 3.635, 14.668]]}}, "structure_relaxed_by_dft": {"cubic_cell_side_angstrom": 15.2, "positions_angstrom": {"Ge": [[12.431, 0.18, 0.209], [7.008, 5.398, 2.519], [5.816, 5.463, 11.623], [1.3, 2.624, 1.682], [1.748, 9.995, 6.981], [3.061, 12.375, 10.031], [7.958, 4.013, 14.365], [7.739, 6.91, 9.024], [4.213, 12.987, 1.286], [1.965, 3.149, 13.243], [9.692, 4.078, 10.793], [13.944, 6.293, 2.026], [5.495, 0.647, 9.192], [0.628, 10.992, 0.981], [10.431, 7.698, 1.436], [0.422, 6.469, 5.468], [1.79, 0.38, 9.487], [4.676, 3.456, 0.964], [1.108, 12.789, 4.293]], "Te": [[10.794, 10.956, 4.5], [11.247, 7.071, 14.212], [9.789, 4.032, 8.024], [4.157, 8.189, 12.571], [7.387, 13.27, 11.998], [6.67, 0.111, 3.546], [7.898, 1.142, 10.091], [5.714, 7.93, 2.725], [10.954, 0.351, 11.955], [0.894, 12.481, 6.86], [13.944, 10.521, 14.397], [1.105, 6.985, 2.979], [4.435, 2.334, 7.455], [12.444, 12.312, 6.204], [14.895, 10.822, 3.427], [4.309, 7.091, 6.928], [14.893, 2.061, 12.333], [10.4, 2.608, 4.377], [3.805, 0.517, 11.183], [3.148, 1.483, 15.016], [5.941, 14.327, 14.129], [14.758, 8.554, 6.799], [2.775, 0.077, 6.999], [9.806, 7.163, 7.451], [13.695, 6.437, 9.604], [11.681, 14.673, 9.317], [0.321, 2.491, 9.501], [9.21, 9.885, 8.405], [7.188, 13.281, 1.239], [3.438, 9.13, 5.172], [7.912, 2.058, 5.661], [3.876, 0.471, 3.6], [6.868, 4.531, 5.245], [3.626, 3.419, 3.358], [6.67, 11.164, 5.354], [7.771, 8.769, 4.384], [12.522, 10.604, 8.461], [2.201, 5.136, 6.806], [8.885, 9.853, 1.092], [2.396, 9.223, 0.189], [4.447, 5.863, 14.904], [2.811, 11.627, 12.682], [12.392, 4.499, 11.169], [12.231, 2.765, 8.544], [8.723, 6.557, 11.415], [13.911, 2.29, 0.067], [10.991, 12.077, 10.277], [8.701, 12.761, 4.279], [8.57, 14.384, 8.078], [9.953, 1.004, 14.92], [1.505, 4.882, 15.179], [12.227, 13.664, 2.136], [13.915, 6.175, 14.614], [3.683, 12.577, 3.994], [6.002, 4.961, 8.89], [13.364, 5.171, 5.63], [1.931, 6.806, 11.746], [15.134, 1.102, 6.217], [12.639, 13.686, 13.288], [9.444, 9.933, 13.506], [1.396, 13.487, 0.791], [3.142, 4.331, 11.162], [7.034, 10.577, 12.309], [9.49, 6.009, 3.212], [7.212, 2.67, 1.307], [5.823, 13.576, 7.948], [6.486, 9.157, 8.643], [7.235, 6.482, 14.997], [10.781, 12.295, 0.057], [13.484, 3.92, 3.163], [4.832, 10.373, 0.822], [6.494, 2.923, 12.487], [0.446, 13.475, 10.226], [12.908, 8.64, 11.054], [12.034, 1.062, 6.035], [0.201, 9.933, 12.003], [2.546, 9.791, 9.428], [0.318, 0.058, 3.663], [12.552, 8.331, 2.823], [1.119, 13.853, 13.05], [10.565, 3.768, 14.493]]}}, "run_times": ["melt and quench on a learned NEP in LAMMPS, and an anneal on PET-MAD-S 1.6, 6 runs (100 atoms): 616 to 664 s each on 4 vCPUs (Intel Xeon).", "r²SCAN+rVV10 relaxation in VASP, 6 runs (100 atoms): 676 to 3,062 s each on 16 vCPUs (AMD EPYC, Intel Xeon).", "r²SCAN response to a field in VASP, with no result, 3 runs: 84 to 164 s each on 16 vCPUs (AMD EPYC, Intel Xeon).", "r²SCAN+rVV10 elastic constants in VASP, 6 runs (100 atoms): 1,076 to 1,647 s each on 16 vCPUs (AMD EPYC, Intel Xeon).", "HSE06 levels in VASP, 4 runs (100 atoms): 221 to 251 s each on 16 vCPUs (Intel Xeon).", "r²SCAN optical spectrum in VASP, 4 runs (100 atoms): 482 to 752 s each on 16 vCPUs (AMD EPYC, Intel Xeon).", "r²SCAN response to a field in VASP (100 atoms): 3,636 s on 16 vCPUs (AMD EPYC).", "r²SCAN+rVV10 force constants in VASP (100 atoms): 693 s on 16 vCPUs (Intel Xeon)."]}